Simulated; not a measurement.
{"formula": "TiH2Te2", "space_group": "C2/m", "property": "plasma frequency and Fermi velocity", "method": {"name": "r²SCAN+rVV10", "program": "The DFT code and BoltzTraP2 26.3.1", "known_error": "In our tests on 28 metals, its plasma frequencies missed the measured ones by 13% in the median and were mostly too high, most of all in the magnets Fe and FeSn, at 1.7 and 2.6 times the measured."}, "notes": ["BoltzTraP2 interpolated the bands from 1357 irreducible k-points. The sums over the Fermi surface are at 300 K, without spin–orbit coupling. The plasma frequency is Drude's, unscreened. All electrons are taken to have one mean free path λ, which isn't calculated. Correlations that make electrons heavier are left out."], "caution": "Some of these results are doubtful; see the notes after them.", "values": {"plasma_frequency_eV": 2.26, "rms_fermi_velocity_1e5_m_per_s": 4.04, "resistivity_times_mean_free_path_1e-16_ohm_m2": 42.5, "lowest_plasma_frequency_eV": 0.11, "highest_plasma_frequency_eV": 2.78, "resistivity_times_mean_free_path_along_best_axis_1e-16_ohm_m2": 28.2, "resistivity_times_mean_free_path_along_worst_axis_1e-16_ohm_m2": null}, "structure": {"cell": {"a": 6.505, "b": 3.766, "c": 9.605, "beta": 102.05}, "sites": [["Ti", "2a", 0, 0, 0], ["H", "4i", 0.4621, 0, 0.5243], ["Te", "4i", 0.2773, 0, 0.8175]], "relaxed_in": "r²SCAN+rVV10", "starting_structure": "a calculated one from the Alexandria database"}, "ground_state": {"method": "r²SCAN+rVV10", "program": "dft", "energy_above_hull_meV_per_atom": 31, "magnetic_order": "none"}, "notes_on_the_results": {"notes": ["The plasma frequency is 2.78 eV along a, 2.76 along b and 0.11 normal to the ab plane, with a root mean square of 2.26. On their own k-mesh, these sums have 0.28 states per eV and atom at the Fermi level.", "The resistivity times λ is 28.2 × 10⁻¹⁶ Ω m² along a, 28.6 along b and 11000 normal to the ab plane, with a harmonic mean of 42.5. A product of over 999 isn't given as a value, since it is only rough, and the k-mesh's noise can make it far too low.", "A plasma frequency under 0.2 eV may be mostly the k-mesh's noise."]}, "run_times": {"this_property": ["r²SCAN+rVV10 single point with band energies, 5 runs (5 atoms, 384 k-points): from 6 s (bands at 320 k-points) to 17 s (bands at 1,357 k-points) on 16 vCPUs (Intel Xeon), summing to 55 s.", "BoltzTraP2, band interpolation and Boltzmann transport, 3 runs (5 atoms, 3 bands): from 4 s (189 irreducible k-points) to 12 s (1,357 irreducible k-points) on 4 vCPUs (AMD EPYC), summing to 21 s.", "Together these used 16 vCPU-minutes."]}}